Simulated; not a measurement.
{"formula": "RaFe2Se3", "space_group": "Pm", "property": "Bader charges", "method": {"name": "r²SCAN+rVV10, with Bader's analysis of the density", "program": "our DFT code", "known_error": "In our tests on over 100 crystals, our DFT code's and VASP's mean charges of an element differed by 0.01 e in the median, and by about 0.3 e at most, in perchlorates, where our DFT code's match a calculation with all the electrons."}, "notes": ["Sites are numbered by element in the order of the structure's list, and are given only where an element's atoms differ by 0.05 e or more.", "A Bader charge is not an oxidation state: in a salt it's usually smaller, and in an alloy it also counts how the atoms share the space.", "Our own script averages the atoms' charges, and gives any maximum of the density on a bond between two like atoms of a non-metal or metalloid to those atoms.", "The values leave out spin–orbit coupling.", "The remaining notes are on the crystal's structure and ground state.", "The crystal's structure is within 0.1 Å of space group Amm2.", "Nearly all the compounds of Ra from which the hull is built are copies of like elements' compounds, so a missing competing phase is likelier than usual.", "r²SCAN's large moments can open a gap in a chalcogenide or pnictide of Fe, Co or Ni that is really a metal, as FeSe is, though a real gap may also be over twice as wide.", "r²SCAN+rVV10 can choose the wrong magnetic order, or give one to a crystal that really has none."], "structure": {"cell": {"a": 7.597, "b": 5.484, "c": 7.608, "beta": 105.38}, "sites": [["Ra", "1a", 0, 0, 0], ["Ra", "1b", 0.366, 0.5, 0.633], ["Fe", "2c", 0.5401, 0.2351, 0.1758], ["Fe", "2c", 0.8215, 0.2349, 0.459], ["Se", "1a", 0.0925, 0, 0.4866], ["Se", "1a", 0.5158, 0, 0.9057], ["Se", "1a", 0.5408, 0, 0.4548], ["Se", "1b", 0.2794, 0.5, 0.144], ["Se", "1b", 0.8032, 0.5, 0.1967], ["Se", "1b", 0.8522, 0.5, 0.719]], "relaxed_in": "r²SCAN+rVV10", "starting_structure": "a calculated one, made by putting other elements into a structure from the Materials Project or the Crystallography Open Database, with its cell estimated from like compounds, by learned potentials and a fit to DFT's volumes"}, "values": {"mean_charges_e": {"Ra": 1.55, "Fe": 0.76, "Se": -1.02}, "charges_of_unlike_sites_e": {"Se1": -1.05, "Se2": -1.05, "Se3": -0.93, "Se4": -1.1, "Se5": -0.91, "Se6": -1.1}, "mean_basin_volumes_Å3": {"Ra": 32.0, "Fe": 12.6, "Se": 31.9}}, "ground_state": {"method": "r²SCAN+rVV10", "program": "our DFT code", "energy_above_hull_meV_per_atom": 0, "magnetic_order": "antiferromagnetic"}, "notes_on_the_results": {"notes": ["The remaining notes are on the crystal's structure and ground state.", "The crystal's relaxation began in space group Cmcm with 12 atoms in the primitive cell, and didn't keep that symmetry."]}, "run_times": {"this_property": ["Our DFT code, r²SCAN+rVV10 single point with Bader charges (24 atoms, 64 k-points, spin-polarised): 3.5 min on 16 vCPUs (Intel Xeon)."]}}